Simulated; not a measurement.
{"formula": "CdBiSb", "space_group": "P1", "property": "electric field gradients and quadrupole couplings", "method": {"name": "r²SCAN+rVV10", "program": "dft", "known_error": "In our tests on 74 crystals, 83 quadrupole couplings of various elements lay typically 10% from the measured ones, and within 25% four times in five, though small ones can be far off."}, "notes": ["The gradients are for atoms at rest. Vzz is the tensor's principal value of largest size. A coupling is the size of eQVzz/h, for the isotope's tabulated quadrupole moment Q (Stone, IAEA, INDC(NDS)-0833, 2021, and for Bi arXiv:2503.19488). A site's number counts its element's sites in the structure's order. The gradients are calculated with harder PAW data than usual, which can change the gradients at elements other than Bi by about a tenth.", "Spin–orbit coupling is left out, which can move the gradients at and beside Bi and Sb. In our tests it moved some heavy elements' by next to nothing, and Bi's in Bi₂Se₃ by over half."], "caution": "Some of these results are doubtful; see the notes after them.", "values": {"sites": {"Cd1": {"Vzz_1e21_V_per_m2": 5.54, "asymmetry": 0.53}, "Cd2": {"Vzz_1e21_V_per_m2": 5.11, "asymmetry": 0.15}, "Bi1": {"Vzz_1e21_V_per_m2": 36.7, "asymmetry": 0.77, "Vzz_axis": "towards a neighbouring Sb", "isotope": "209Bi", "quadrupole_coupling_size_MHz": 374, "highest_NQR_line_MHz": 59.3}, "Bi2": {"Vzz_1e21_V_per_m2": -22.8, "asymmetry": 0.53, "Vzz_axis": "towards a neighbouring Cd", "isotope": "209Bi", "quadrupole_coupling_size_MHz": 232, "highest_NQR_line_MHz": 37.8}, "Sb1": {"Vzz_1e21_V_per_m2": 14.1, "asymmetry": 0.56, "isotope": "121Sb", "quadrupole_coupling_size_MHz": 185, "highest_NQR_line_MHz": 52.5}, "Sb2": {"Vzz_1e21_V_per_m2": 18.1, "asymmetry": 0.91, "isotope": "121Sb", "quadrupole_coupling_size_MHz": 238, "highest_NQR_line_MHz": 63.8}}}, "structure": {"cell": {"a": 4.459, "b": 6.321, "c": 6.393, "alpha": 81.84, "beta": 74.68, "gamma": 74.43}, "sites": [["Cd", "1a", 0, 0, 0], ["Cd", "1a", 0.0344, 0.6888, 0.653], ["Bi", "1a", 0.5306, 0.4385, 0.9033], ["Bi", "1a", 0.9931, 0.3468, 0.3372], ["Sb", "1a", 0.5031, 0.0773, 0.6016], ["Sb", "1a", 0.4957, 0.7832, 0.2471]], "relaxed_in": "r²SCAN+rVV10", "starting_structure": "a calculated one from the Alexandria database"}, "ground_state": {"method": "r²SCAN+rVV10", "program": "dft", "energy_above_hull_meV_per_atom": 110, "magnetic_order": "none"}, "notes_on_the_results": {"notes": ["By Löwdin's projections, Bi1's p orbital along the axis of Vzz holds 1.00 electrons, and the two across it 1.29 each on average; Bi2's p orbital along the axis of Vzz holds 1.22 electrons, and the two across it 0.95 each on average. These counts move charge from anions to cations, so they compare only between sites with like neighbours, and to about 0.03 electron. In our tests such counts followed large changes of a gradient, but not always those of about 10%.", "At Cd1, Cd2, Sb1 and Sb2, a coarser mesh of k-points may change the gradient by up to a quarter, or by 0.04 × 10²¹ V/m² where it is small.", "Where the asymmetry is near 1, Vzz's sign and axis say little.", "The remaining notes are on the crystal's structure and ground state.", "Started from a learned potential's guess instead, DFT relaxes the crystal into another form, with space group P1 and 30.38 Å³ per atom, which is 6 meV per atom lower, and which the energy above the hull doesn't count."]}, "run_times": {"this_property": ["r²SCAN+rVV10 single point with electric field gradients, 2 runs (6 atoms, 800 eV cutoff): 92 s (1,260 k-points) and 4.7 min (2,592 k-points) on 16 vCPUs (AMD EPYC).", "r²SCAN+rVV10 single point (6 atoms, 600 k-points): 30 s on 16 vCPUs (AMD EPYC).", "Together these used 1.8 vCPU-hours."]}}